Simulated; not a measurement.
{"formula": "SrAuGa", "space_group": "Imm2", "property": "Bader charges", "method": {"name": "r²SCAN, with Bader's analysis of the density", "program": "our DFT code", "known_error": "In our tests on over 100 crystals, our DFT code's and VASP's mean charges of an element differed by 0.01 e in the median, and by about 0.3 e at most, in perchlorates, where our DFT code's match a calculation with all the electrons."}, "notes": ["A Bader charge is not an oxidation state: in a salt it's usually smaller, and in an alloy it also counts how the atoms share the space.", "Our own script averages the atoms' charges, and gives any maximum of the density on a bond between two like atoms of a non-metal or metalloid to those atoms.", "Electrons between the atoms, as in an electride, count as an atom's unless the density has a maximum there.", "The values leave out spin–orbit coupling."], "caution": "The crystal's structure or ground state is in some doubt; see the notes after the results.", "structure": {"cell": {"a": 4.601, "b": 7.833, "c": 7.952}, "sites": [["Sr", "2a", 0, 0, 0], ["Sr", "2b", 0, 0.5, 0.0883], ["Au", "4d", 0, 0.2166, 0.3837], ["Ga", "4d", 0, 0.3178, 0.7148]], "relaxed_in": "r²SCAN", "starting_structure": "a calculated one from the Open Quantum Materials Database"}, "values": {"mean_charges_e": {"Sr": 1.39, "Au": -1.19, "Ga": -0.2}, "mean_basin_volumes_Å3": {"Sr": 18.9, "Au": 30.6, "Ga": 22.1}}, "ground_state": {"method": "r²SCAN", "program": "our DFT code", "energy_above_hull_meV_per_atom": 0, "magnetic_order": "none"}, "notes_on_the_results": {"notes": ["The remaining notes are on the crystal's structure and ground state.", "Only estimates put some other structures of this formula higher, so one may still be lower. They rest partly on a stored DFT result in VASP's r²SCAN, shifted by a fit to the scale of our DFT code's r²SCAN, and partly on a structure that a learned potential relaxed, and DFT didn't."]}, "run_times": {"this_property": ["Our DFT code, r²SCAN single point with Bader charges (6 atoms, 720 k-points): 33 s on 4 vCPUs (AMD EPYC)."]}}